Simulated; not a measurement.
{"formula": "K2CuRhBr6", "space_group": "Fm-3m", "property": "band gap", "method": {"name": "HSE06, without phonons or spin–orbit coupling, but for the values that name the coupling", "program": "dft", "known_error": "In our tests on 13 compounds of Ru, Rh or Os without moments, to which it gave under 2.3 eV, HSE06's gap was always wider than the measured one, by 0.35 eV on average."}, "notes": ["The remaining notes are on the crystal's structure and ground state.", "r²SCAN binds monovalent Cu in halides too weakly against divalent Cu and the metal, by 0.3 to 0.5 eV for each Cu atom in our tests against measurement. So it makes the real CuCl, CuBr and CuI unstable, and halides with less Cu too stable."], "values": {"band_gap_eV": 1.02, "gap_type": "indirect", "valence_top_at": "L", "conduction_bottom_at": "X", "least_direct_gap_eV": 1.46, "least_direct_gap_at": "X", "band_gap_with_spin_orbit_eV": 0.96}, "structure": {"cell": {"a": 10.188}, "sites": [["K", "8c", 0.25, 0.25, 0.25], ["Cu", "4a", 0, 0, 0], ["Rh", "4b", 0.5, 0.5, 0.5], ["Br", "24e", 0.2533, 0, 0]], "relaxed_in": "r²SCAN+rVV10", "starting_structure": "a calculated one from the Open Quantum Materials Database"}, "ground_state": {"method": "r²SCAN+rVV10", "program": "dft", "energy_above_hull_meV_per_atom": 47, "band_gap_eV": 0.3, "magnetic_order": "none"}, "notes_on_the_results": {"notes": ["The gap with spin–orbit coupling is HSE06's, less the 0.06 eV that the coupling takes from the gap in r²SCAN on this structure."]}, "run_times": {"this_property": ["HSE06 single point (10 atoms, 4×4×4 k-mesh): 22 s on 16 vCPUs (Intel Xeon).", "r²SCAN single point, 2 runs (10 atoms): 5 s (4×4×4 k-mesh) and 9 s (5×5×5 k-mesh) on 4 vCPUs (Intel Xeon).", "r²SCAN single point with band energies, 4 runs (10 atoms, 5×5×5 k-mesh): from 9 s (bands at 4 k-points) to 16 s (bands at 34 k-points) on 4 vCPUs (Intel Xeon), summing to 47 s.", "r²SCAN+SOC single point with band energies (10 atoms, 4×4×4 k-mesh, with a search for the band edges over many further k-points): 11 s on 16 vCPUs (Intel Xeon).", "Together these used 13 vCPU-minutes.", "Of these, the runs added for a study of the band edges with spin–orbit coupling (methods run: r²SCAN, r²SCAN+SOC) used 7.0 vCPU-minutes.", "A calculation may also rest on runs that weren't added for it."]}}